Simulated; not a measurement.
{"formula": "Ti6Fe5Pt", "space_group": "Cmmm", "property": "electric field gradients and quadrupole couplings", "method": {"name": "r²SCAN", "program": "dft", "known_error": "These runs use the DFT code's usual PAW data, as the ground state did."}, "notes": ["The gradients are for atoms at rest. Vzz is the tensor's principal value of largest size. A coupling is the size of eQVzz/h, for the isotope's tabulated quadrupole moment Q (Stone, IAEA, INDC(NDS)-0833, 2021). A site's number counts its element's sites in the structure's order.", "Spin–orbit coupling is left out, which can move the gradients at and beside Pt. In our tests it moved some heavy elements' by next to nothing, and Bi's in Bi₂Se₃ by over half.", "We haven't compared a gradient at Pt with measurement, so the known error doesn't cover it.", "The gradients are those of the magnetic state, whose order, uneven filling of the orbitals or slight distortion can give a site a gradient or an asymmetry that the structure's symmetry forbids. Where it makes a site's atoms differ, the largest is given. An NQR line leaves out the hyperfine field of that order, which would split it.", "The remaining notes are on the crystal's structure and ground state.", "r²SCAN puts the magnetic metals Cr, Fe and Co too low in energy beside many of their compounds, so one that has been made can seem unstable, most of all where that element is among its competing phases.", "r²SCAN can give a metal moments that are too large, or that the real one lacks, and can choose the wrong order."], "caution": "Some of these results are doubtful; see the notes after them.", "structure": {"cell": {"a": 4.281, "b": 12.81, "c": 6.055}, "sites": [["Ti", "4k", 0, 0, 0.2382], ["Ti", "8n", 0, 0.3287, 0.246], ["Fe", "2b", 0.5, 0, 0], ["Fe", "4i", 0, 0.1659, 0], ["Fe", "4j", 0, 0.1657, 0.5], ["Pt", "2c", 0.5, 0, 0.5]], "relaxed_in": "r²SCAN", "starting_structure": "a calculated one from the Alexandria database"}, "values": {"sites": {"Ti1": {"Vzz_1e21_V_per_m2": -0.24, "asymmetry": 0.06, "isotope": "49Ti", "quadrupole_coupling_size_MHz": 1.45, "highest_NQR_line_MHz": 0.311}, "Ti2": {"Vzz_1e21_V_per_m2": 0.32, "asymmetry": 0.29, "isotope": "49Ti", "quadrupole_coupling_size_MHz": 1.93, "highest_NQR_line_MHz": 0.411}, "Fe1": {"Vzz_1e21_V_per_m2": 2.37, "asymmetry": 0.12}, "Fe2": {"Vzz_1e21_V_per_m2": 0.19, "asymmetry": 0.96}, "Fe3": {"Vzz_1e21_V_per_m2": -0.84, "asymmetry": 0.29}, "Pt": {"Vzz_1e21_V_per_m2": 2.31, "asymmetry": 0.54, "Vzz_axis": "along c"}}}, "ground_state": {"method": "r²SCAN", "program": "dft", "energy_above_hull_meV_per_atom": 17, "magnetic_order": "ferrimagnetic"}, "notes_on_the_results": {"notes": ["By Löwdin's projections in the DFT code, Pt's d orbitals hold 8.87 electrons, and dxy + dx²−y² − (dxz + dyz)/2 − dz² is +0.01, with z along the axis of Vzz. These counts move charge from anions to cations, so they compare only between sites with like neighbours, and to about 0.03 electron. A positive imbalance makes Vzz more positive, but uneven p orbitals, which aren't counted, often outweigh it.", "The gradient at Pt is what is left of large parts that cancel.", "At Ti1, Ti2, Fe1, Fe2 and Fe3, a coarser mesh of k-points may change the gradient by up to a quarter, or by 0.04 × 10²¹ V/m² where it is small.", "Where the asymmetry is near 1, Vzz's sign and axis say little."]}, "run_times": {"this_property": ["r²SCAN single point with electric field gradients (12 atoms, 1,050 k-points, spin-polarised): 2.1 min on 16 vCPUs (Intel Xeon).", "r²SCAN single point with electric field gradients on a coarser k-mesh as a check (12 atoms, 540 k-points, spin-polarised): 3.2 min on 4 vCPUs (Intel Xeon).", "r²SCAN single point (12 atoms, 540 k-points, spin-polarised): 55 s on 16 vCPUs (AMD EPYC).", "Together these used 61 vCPU-minutes."]}}